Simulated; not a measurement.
{"formula": "Rb2MgH3F", "space_group": "Immm", "property": "Bader charges", "method": {"name": "r²SCAN, with Bader's analysis of the density", "program": "our DFT code", "known_error": "In our tests on over 100 crystals, our DFT code's and VASP's mean charges of an element differed by 0.01 e in the median, and by about 0.3 e at most, in perchlorates, where our DFT code's match a calculation with all the electrons."}, "notes": ["A Bader charge is not an oxidation state: in a salt it's usually smaller, and in an alloy it also counts how the atoms share the space.", "Our own script averages the atoms' charges, and gives any maximum of the density on a bond between two like atoms of a non-metal or metalloid to those atoms.", "The remaining notes are on the crystal's structure and ground state.", "The gap in r²SCAN is typically 20 to 30% too narrow, by our tests."], "values": {"mean_charges_e": {"Rb": 0.8, "Mg": 1.7, "H": -0.79, "F": -0.93}, "mean_basin_volumes_Å3": {"Rb": 27.5, "Mg": 5.6, "H": 14.9, "F": 14.8}}, "structure": {"cell": {"a": 4.127, "b": 4.145, "c": 14.068}, "sites": [["Rb", "4i", 0, 0, 0.3563], ["Mg", "2a", 0, 0, 0], ["H", "2b", 0, 0.5, 0.5], ["H", "4i", 0, 0, 0.1408], ["F", "2d", 0.5, 0, 0.5]], "relaxed_in": "r²SCAN", "starting_structure": "a calculated one from the Alexandria database"}, "ground_state": {"method": "r²SCAN", "program": "our DFT code", "energy_above_hull_meV_per_atom": 12, "magnetic_order": "none"}, "run_times": {"this_property": ["Our DFT code, r²SCAN single point with Bader charges (7 atoms, 336 k-points): 12 s on 4 vCPUs (Intel Xeon)."]}}